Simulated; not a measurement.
{"formula": "Cs8HBr4Cl3", "space_group": "R-3m", "property": "spin–orbit splittings at the band edges", "method": {"name": "r²SCAN with spin–orbit coupling", "program": "dft", "known_error": "In our tests on 11 semiconductors with no atom heavier than tellurium, r²SCAN's split-off energies were typically 5% under the measured ones (in Carrier and Wei, arXiv:cond-mat/0403409), while its gaps are usually too narrow, and its spin splittings have had only one test against measurement (Sakano et al., arXiv:1205.3005)."}, "notes": ["The bands, and so the gap, were made self-consistent with spin–orbit coupling, with no atom moved.", "The crystal has an inversion, which with time reversal keeps every level twofold, so no band's spins are split.", "Coordinates of k are in the reciprocal axes of the conventional cell.", "The remaining notes are on the crystal's structure and ground state.", "The gap in r²SCAN+rVV10 is typically 20 to 30% too narrow, by our tests."], "values": {"r²SCAN_gap_without_the_coupling_eV": 3.55, "r²SCAN_gap_with_the_coupling_eV": 3.55, "valence_top_at": "zone-boundary point k = (0, 0, 1.5)", "conduction_bottom_at": "Γ", "valence_spin_splitting_meV": 0, "valence_spin_splitting_coefficient_α_eV_Å": 0, "conduction_spin_splitting_meV": 0, "conduction_spin_splitting_coefficient_α_eV_Å": 0}, "structure": {"cell": {"a": 9.925, "c": 24.341}, "sites": [["Cs", "6c", 0, 0, 0.2543], ["Cs", "18h", 0.1626, 0.8374, 0.0772], ["H", "3a", 0, 0, 0], ["Br", "3b", 0, 0, 0.5], ["Br", "9d", 0.5, 0, 0.5], ["Cl", "9e", 0.5, 0, 0]], "relaxed_in": "r²SCAN+rVV10", "starting_structure": "a calculated one from the Alexandria database"}, "ground_state": {"method": "r²SCAN+rVV10", "program": "dft", "energy_above_hull_meV_per_atom": 45, "magnetic_order": "none"}, "notes_on_the_results": {"notes": ["Without the coupling, neither edge is a threefold level that lies clear of the other bands, so no split-off energy is given."]}, "run_times": {"this_property": ["r²SCAN single point, 2 runs (16 atoms): 11 s (16 k-points) and 17 s (4×4×4 k-mesh) on 4 vCPUs (Intel Xeon).", "r²SCAN single point with band energies, 2 runs (16 atoms, 16 k-points, bands at 29 k-points): 5 to 7 s each on 16 vCPUs (AMD EPYC).", "r²SCAN+SOC single point with band energies (16 atoms, 16 k-points, with a search for the band edges over many further k-points): 24 s on 16 vCPUs (Intel Xeon).", "Together these used 11 vCPU-minutes."]}}